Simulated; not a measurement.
{"formula": "CaAlSiN3", "space_group": "Cc", "property": "relaxed structure and ground state", "method": {"name": "rVV10", "program": "VASP 6.6.1", "in_general": "The crystal is relaxed with density functional theory in VASP, a plane-wave PAW code, using rVV10, a nonlocal van der Waals functional, with spin. DFT starts from a learned potential's guess (PET-MAD or PET-OMat) where that lies near the starting structure, and from the starting structure too where the guess goes far. A few collinear magnetic orders are tried wherever a moment survives, and the relaxation keeps the starting symmetry unless such an order lowers it. All this is at 0 K, for perfectly ordered crystals, without zero-point energy, spin–orbit coupling or a Hubbard U. VASP gives the energies, forces and stresses, and our own optimiser moves the atoms and the cell, with the stress corrected for the finite cutoff.", "caveats": ["Al and Si are usually mixed on one site. Here they are ordered, in Cc."]}, "values": {"volume_Å3_per_atom": 11.99, "density_g_per_cm3": 3.17, "formation_energy_eV_per_atom": -1.396, "band_gap_eV": 3.33, "least_direct_gap_eV": 3.36, "magnetic_order": "none"}, "structure": {"cell": {"a": 9.926, "b": 5.7, "c": 5.085, "beta": 90.11}, "sites": [["Ca", "4a", 0, 0.1851, 0], ["Al", "4a", 0.1759, 0.3406, 0.4673], ["Si", "4a", 0.3281, 0.1574, 0.9724], ["N", "4a", -0.0053, 0.2491, 0.5098], ["N", "4a", 0.2146, 0.3592, 0.1032], ["N", "4a", 0.2934, 0.1169, 0.6292]], "relaxed_in": "rVV10", "starting_structure": "a guess, made by putting its elements into the structure of NaSi2N3 from the Materials Project", "before_relaxation": {"space_group": "Cc", "cell": {"a": 9.791, "b": 5.683, "c": 5.047, "beta": 90}, "sites": [["Ca", "4a", 0, 0.1641, 0], ["Al", "4a", 0.1707, 0.3461, 0.4715], ["Si", "4a", 0.3293, 0.1539, 0.9715], ["N", "4a", 0, 0.2733, 0.5141], ["N", "4a", 0.2191, 0.3747, 0.124], ["N", "4a", 0.2809, 0.1253, 0.624]]}}, "notes_on_the_results": {"notes": ["Relaxed CaAlSiN₃: space group Cc, 12 atoms in the primitive cell, 11.99 Å³ per atom, 3.17 g/cm³", "Neighbours: Ca has 5 N at 2.41 to 2.62 Å [1 more N at 3.23 Å]. Al has 4 N (1 at 1.88, 2 at 1.89 and 1 at 1.91 Å) [AlN₄ tetrahedron, angles 105 to 114°]. Si has 4 N (1 at 1.74, 1 at 1.75 and 2 at 1.79 Å) [SiN₄ tetrahedron, angles 106 to 114°]. N1 has 1 Si at 1.75 Å, 1 Al at 1.89 Å (Si–N–Al 144°) and 3 Ca (1 at 2.48, 1 at 2.52 and 1 at 2.62 Å). N2 has 1 Si at 1.74 Å, 2 Al at 1.88 and 1.89 Å and 1 Ca at 2.41 Å. N3 has 2 Si at 1.79 Å, 1 Al at 1.91 Å and 1 Ca at 2.43 Å. The shortest Ca–Al distance is 3.08 Å, Ca–Si 3.08 Å, Si–Si 3.11 Å, Al–Si 3.12 Å, Al–Al 3.13 Å and Ca–Ca 3.30 Å.", "Formation energy: −1.396 eV per atom, from fcc Ca (space group Fm-3m), fcc Al (space group Fm-3m), Si (space group Fd-3m) and N₂ molecules.", "Magnetism: no moments survive from a start with parallel spins.", "Band gap (rVV10): 3.33 eV, indirect, from a point near k = (0.01, 0, 0.17) to Γ. At their nearest, the two edges' k-points lie 0.21 Å⁻¹ apart. The least direct gap is 3.36 eV, at Γ. Here k is in the reciprocal axes of the conventional cell."]}, "run_times": {"this_calculation": ["The learned potential PET-MAD, first guess at the structure, which DFT may not use (12 atoms): 11 s on 4 vCPUs (AMD EPYC).", "VASP, rVV10 single point, 2 runs (12 atoms): 40 s (36 k-points, spin-polarised, light settings) and 60 s (144 k-points) on 16 vCPUs (AMD EPYC).", "The learned potential PET-OMat, finite-difference Hessian to precondition DFT's relaxation (12 atoms): 17 s on 4 vCPUs (Intel Xeon).", "VASP, rVV10 relaxation (12 atoms, 36 k-points, 3 steps): 78 s on 16 vCPUs (Intel Xeon).", "VASP, rVV10 single point with band energies (12 atoms, 72 k-points, bands at 137 k-points): 89 s on 16 vCPUs (AMD EPYC).", "Together these used 73 vCPU-minutes."]}}